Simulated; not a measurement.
{"material": "rock-salt MgO with 1 Be for Mg in 16 formula units, as a (111) film clamped to the lattice of NbN", "wanted": "its permittivity, soft modes and gap, as a capacitor's dielectric", "series": ["rock-salt MgO with 1 Be for Mg in 16 formula units, as a (hkl) film clamped to the lattice of NbN: the film's plane changes", "rock-salt MgO with 1 Be for Mg in 16 formula units, as a (111) film clamped to the lattice of an electrode: the electrode changes", "rock-salt MgO with n times 1 Be for Mg, with its cations in a quasi-random order, as a (111) film clamped to the lattice of NbN: the share changes"], "method": "Plane-wave PAW DFT in VASP 6.6.1 (a patched build, r10), at 0 K and without spin, in a neutral periodic cell, Mg₁₅BeO₁₆. It has a cutoff of 600 eV, mostly the GW potentials, a correction for Pulay stress, and 16 k-points, moved a quarter of a step off Γ. The learned potential PET-MAD searched for distortions from 33 shaken starts, and PBEsol relaxed its lowest minimum. Each functional relaxed the atoms and the lattice itself, and went on downhill wherever a vibration at Γ was unstable, alone or with a strain, whose stiffness was taken from the learned potential. So only distortions with this cell's period were tried. The film is a bulk cell with no surfaces, which can stretch and shear out of its plane. Its strain is counted from the stress-free cell's lattice in the same functional, with the shear that its dopants' order gives it, and is positive in tension. The electrode gives only its lattice, which is relaxed in that functional without spin. The misfit is between the two crystals' lattices, each averaged to its ideal phase's symmetry. Force constants are by central differences: along all 93 directions in PBEsol, and along the soft and polar ones (7 in r²SCAN+rVV10 and 5 in the LDA) in the others, with PBEsol's between the rest. Optical permittivities and Born charges are by perturbation theory, which VASP doesn't have for meta-GGAs. So each permittivity that is labelled r²SCAN+rVV10 has that functional's structure and forces, but PBEsol's optical part and Born charges on that structure. For fields of 1 MV/cm, the atoms are relaxed at fixed strain under the field's forces on their zero-field Born charges, with the symmetry that the field leaves. Gaps are on a finer mesh through Γ. A hybrid's is for the r²SCAN+rVV10 structure, as PBEsol's gap there plus the hybrid's change from it on a coarse mesh. The dielectric-dependent hybrid is PBE0 with its share of exact exchange set to 1 over PBEsol's mean optical permittivity there.", "definitions": "Permittivities are relative and at fixed strain, for one domain with classical ions at 0 K, and have no part from moving walls, hopping defects or carriers. a, b and c are the conventional axes of the ideal rock-salt structure, as this cell deforms them. Where it shears them, values along a, b and c are along the three perpendicular directions that lie nearest to them. A mean is a third of the trace. A numerical range is for every force constant being 0.1 eV/Å² stiffer or softer, and a permittivity is given as over a value where a direction that carries a dipole is too flat to resolve. The permittivity between two fields is the change in electric displacement over the change in field, each applied to the relaxed cell. An axis's soft mode is the lowest transverse vibration that gives at least a tenth of the ions' permittivity along it, or else the one that gives most. Where several give about a tenth, a slight change in the forces can change which that is. Even with no strain, a film's plane can split equal vibrations, and so their share. A negative frequency is an imaginary one. A polar distortion is one that allows a polarisation which the ions on their ideal sites wouldn't, and may be only a dopant's off-centring. Shifts are from the nearest ideal sites, less the anions' mean shift. Their polarisation has no part from the electrons, and includes that of the atoms that move around a dopant or vacancy, which isn't ferroelectricity. Space groups hold within 0.012 Å, and coordinations are Hoppe's effective ones. A cell's framework is the bonds of the cations on Mg's sites, up to 1.3 times each one's mean length. The cell counts as its phase while it keeps most of the ideal framework's bonds, gains few others, and keeps roughly its shape, so it may be tilted, distorted, or rebuilt around a dopant.", "known_errors": ["Against measurements, where the first method is judged by marks that were set beforehand. In these checks alone, a cell with any polar distortion counts as having a 1/ε of 0, since none of the measured crystals is ferroelectric.", "1/ε of rock-salt oxides at room temperature, in r²SCAN+rVV10, PBEsol and the LDA: 4 values are off by a mean 20%, 32% and 29%, or with signs −18%, −32% and −27% (mark 20%). That passes.", "1/ε between undoped oxides or their axes, in r²SCAN+rVV10, PBEsol and the LDA: 20 changes are off by 23%, 24% and 26% of their mean size (mark 50%); the sign is right in 20, 20 and 20 of 20 (mark 80%). That passes. Scored again afterwards, with each polar cell's own permittivity: 20 changes are off by 24%, 26% and 26% of their mean size; the sign is right in 20, 19 and 20 of 20.", "1/ε with doping or alloying, in rutile, perovskites and MgO, where Al in rutile has only a sign, in r²SCAN+rVV10, PBEsol and the LDA: 7 changes are off by 132%, 122% and 136% of their mean size (mark 50%); the sign is right in 8, 5 and 7 of 10 (mark 80%). That misses. Scored again afterwards, with each polar cell's own permittivity: 7 changes are off by 62%, 72% and 63% of their mean size; the sign is right in 8, 6 and 7 of 10.", "Anatase's soft mode under strain, with no measurement on strained rutile, in r²SCAN+rVV10, PBEsol and the LDA: 3 changes are off by 113%, 121% and 62% of their mean size (mark 50%); the sign is right in 3, 3 and 3 of 3 (mark 100%). That misses.", "The permittivity in a field has no check against measurements for such oxides.", "Undoped oxides' soft modes at room temperature, in r²SCAN+rVV10, PBEsol and the LDA: 11 values are off by a mean 17%, 27% and 15%, or with signs −14%, −27% and −9% (mark 15%). That misses.", "Lattice constants from rutile to RuO₂, IrO₂ and SnO₂, in r²SCAN+rVV10, PBEsol and the LDA: 6 changes are off by 10%, 17% and 16% of their mean size (mark 20%); the sign is right in 6, 6 and 6 of 6 (mark 100%). That passes.", "Undoped oxides' lattice constants at room temperature, in r²SCAN+rVV10, PBEsol and the LDA: 12 values are off by a mean 0.2%, 0.3% and 1.2%, or with signs −0.2%, −0.3% and −1.2% (mark 0.5%). That passes.", "Undoped oxides' optical permittivity, which for the first method is PBEsol's on its structure, in r²SCAN+rVV10, PBEsol and the LDA: 7 values are off by a mean 15%, 16% and 15%, or with signs 15%, 16% and 15% (mark 10%). That misses.", "Undoped oxides' gaps, mostly optical ones, in HSE06, the dielectric-dependent hybrid, r²SCAN+rVV10, PBEsol and the LDA: 18 values are off by a mean 8%, 6%, 29%, 42% and 40%, or with signs −2.6%, 3.0%, −29%, −42% and −40% (mark 10%); 11 changes are off by 38%, 20%, 38%, 48% and 43% of their mean size (mark 50%); the sign is right in 10, 11, 10, 9 and 10 of 11 (mark 80%). That passes.", "Measured films of about Mg₁₃Be₃O₁₆ have a permittivity of 18 (Lee and others), nearly twice MgO's, which this method misses: r²SCAN+rVV10 gives about 9.6, against MgO's 9.5.", "A finer k-mesh moved a soft mode's force constant by up to 0.1 eV/Å² in rutile, anatase and SrTiO₃, which is about 3% of a permittivity of 100, and 30% of one of 1,000. Equivalent axes can differ by as much. Four cases were repeated whole on finer meshes, which moved their gaps by under 1%.", "In the first 63 repeats in Quantum ESPRESSO, with other potentials, PBEsol's 1/ε differed by a median 3%. Soft crystals differed more: KTaO₃'s permittivity was about 330 here and 2,500 there, and BaO's 109 and 75.", "A doped cell is one arrangement, and not an average over them. So the arrangement, and the cell's shape, can decide the sign of a change, and of a trend with the share.", "The learned potential slightly favours polar forms. Of the first 135 cells that were searched again from another seed, two ended lower, by 1 and 4 meV per formula unit. "], "static_permittivity_normal_to_the_film": {"r²SCAN+rVV10": 12.3, "PBEsol": 12.5, "LDA": 12.0}, "static_permittivity_along_a_b_c": {"r²SCAN+rVV10": [13.0, 12.2, 13.0], "PBEsol": [13.0, 12.4, 13.0], "LDA": [12.5, 11.8, 12.5]}, "mean_static_permittivity": {"r²SCAN+rVV10": 12.8, "PBEsol": 12.8, "LDA": 12.3}, "principal_static_permittivities": {"r²SCAN+rVV10": [12.2, 12.8, 13.4], "PBEsol": [12.3, 12.9, 13.2], "LDA": [11.7, 12.4, 12.7]}, "optical_permittivity_along_a_b_c": {"PBEsol on the r²SCAN+rVV10 structure": [3.29, 3.28, 3.29], "PBEsol": [3.29, 3.28, 3.29], "LDA": [3.23, 3.22, 3.23]}, "normal to the film": {"static_permittivity's_numerical_range": {"r²SCAN+rVV10": [12.2, 12.5], "PBEsol": [12.4, 12.6], "LDA": [11.9, 12.1]}, "permittivity_between_fields_of_±1_MV_per_cm": {"r²SCAN+rVV10": 12.3, "PBEsol": 12.5, "LDA": 12.0}, "polarisation_gained_in_each_field_uC_per_cm2": {"r²SCAN+rVV10": [1.0, 1.0], "PBEsol": [1.02, 1.02], "LDA": [0.97, 0.97]}, "energy_stored_in_each_field_J_per_cm3": {"r²SCAN+rVV10": [0.5, 0.5], "PBEsol": [0.51, 0.51], "LDA": [0.49, 0.49]}}, "soft_mode_along_a_b_c_per_cm": {"r²SCAN+rVV10": [322, 365, 322], "PBEsol": [317, 317, 317], "LDA": [325, 325, 325]}, "its_share_of_the_ions'_permittivity": {"r²SCAN+rVV10": [0.09, 0.3, 0.09], "PBEsol": [0.14, 0.13, 0.14], "LDA": [0.12, 0.12, 0.12]}, "the_cell's_lowest_and_highest_optical_vibration_per_cm": {"PBEsol": [165, 762]}, "gap_eV": {"r²SCAN+rVV10": 4.44, "PBEsol": 3.66, "LDA": 3.86, "HSE06": 5.34, "dielectric-dependent hybrid": 6.62}, "dielectric-dependent_hybrid's_share_of_exact_exchange": 0.304, "space_group": {"r²SCAN+rVV10": "Cm, with a polar distortion", "PBEsol": "Cm, with a polar distortion", "LDA": "Cm, with a polar distortion"}, "a_b_c_A": {"r²SCAN+rVV10": [4.312, 4.3, 4.312], "PBEsol": [4.306, 4.297, 4.306], "LDA": [4.27, 4.259, 4.27]}, "angles_deg": {"r²SCAN+rVV10": [92.9, 92.3, 92.9], "PBEsol": [92.4, 91.8, 92.4], "LDA": [92.7, 92.2, 92.7]}, "volume_per_formula_unit_A3": {"r²SCAN+rVV10": 19.91, "PBEsol": 19.87, "LDA": 19.36}, "mean_polar_shift_of_Mg_along_a_b_c_A": {"r²SCAN+rVV10": [0.024, -0.018, 0.024], "PBEsol": [0.024, -0.019, 0.024], "LDA": [0.023, -0.018, 0.023]}, "polarisation_of_the_ions'_shifts_by_formal_charges_uC_per_cm2": {"r²SCAN+rVV10": 14.3, "PBEsol": 13.9, "LDA": 13.9}, "as_a_film": {"normal_along_a_b_c": [0.58, 0.58, 0.58], "electrode's_a_A": {"r²SCAN+rVV10": [4.405], "PBEsol": [4.381], "LDA": [4.358]}, "strain_of_a_that_sets_the_plane_percent": {"r²SCAN+rVV10": [5.51], "PBEsol": [4.4], "LDA": [5.11]}, "mean_stress_in_the_plane_GPa": {"r²SCAN+rVV10": 17.1, "PBEsol": 13.1, "LDA": 16.0}, "energy_over_the_stress-free_cell_meV_per_formula_unit": {"r²SCAN+rVV10": 118.9, "PBEsol": 72.3, "LDA": 99.9}}, "what_explains_them_in_r²SCAN+rVV10": {"by_element": {"Mg": {"mean_bond_A": 2.146, "shortest_bond_A": 2.028, "coordination": 5.8, "largest_shift_A": 0.14, "mean_PBEsol_born_charge_along_a_b_c_e": [2.0, 2.0, 2.0]}, "Be": {"mean_bond_A": 1.628, "shortest_bond_A": 1.611, "coordination": 3.0, "largest_shift_A": 0.85, "mean_PBEsol_born_charge_along_a_b_c_e": [1.88, 1.85, 1.88]}, "O": {"largest_shift_A": 0.2, "mean_PBEsol_born_charge_along_a_b_c_e": [-1.99, -1.99, -1.99]}}, "framework's_bonds": {"ideal": 96, "lost": 3, "new": 0}, "valence_edge": {"over_the_mean_potential_at_the_oxygen_cores_eV": 121.7, "elements'_shares": {"O": 0.98}}, "conduction_edge": {"over_the_mean_potential_at_the_oxygen_cores_eV": 126.14, "elements'_shares": {"O": 0.5, "Mg": 0.46, "Be": 0.05}}}, "changes": {"from": "rock-salt MgO with 1 Be for Mg in 16 formula units, as a (111) film at 0% biaxial strain", "1000 over the static permittivity normal to the film": {"r²SCAN+rVV10": -22.4, "PBEsol": -16.9, "LDA": -19.0, "methods_agree_on_the_sign": "yes"}, "1000 over the mean static permittivity": {"r²SCAN+rVV10": -23.7, "PBEsol": -17.2, "LDA": -19.0, "methods_agree_on_the_sign": "yes"}, "the permittivity between fields of ±1 MV/cm normal to the film": {"r²SCAN+rVV10": 2.63, "PBEsol": 2.2, "LDA": 2.23, "methods_agree_on_the_sign": "yes"}, "the gap, in eV": {"r²SCAN+rVV10": -1.15, "PBEsol": -0.87, "LDA": -1.07, "HSE06": -1.18, "dielectric-dependent hybrid": -1.31, "methods_agree_on_the_sign": "yes"}}, "r²SCAN+rVV10_structure": {"cell_A": [[4.118, 4.066, 4.118], [4.292, 4.297, -4.5], [-4.326, 4.529, -4.326]], "fractional_positions": {"Mg": "0.2509 0.9895 0.7454; 0.0097 0.2500 0.2421; 0.0084 0.9973 0.0129; 0.9963 0.7478 0.7591; 0.9904 0.5105 0.4849; 0.5103 0.2500 0.7445; 0.2510 0.4938 0.2463; 0.2496 0.7493 0.5024; 0.4948 0.0062 0.4901; 0.7424 0.0103 0.2528; 0.7534 0.2500 0.5024; 0.7557 0.5027 0.7602; 0.4941 0.7522 0.2570; 0.5027 0.4897 0.0131; 0.7489 0.7507 0.0017", "Be": "0.2456 0.2500 0.8931", "O": "0.0032 0.9932 0.5103; 0.0180 0.2500 0.7603; 0.9862 0.5165 0.0008; 0.4728 0.0281 0.9852; 0.2526 0.9835 0.2673; 0.5051 0.4975 0.5098; 0.9931 0.7542 0.2525; 0.2509 0.4719 0.7634; 0.2484 0.2500 0.4972; 0.5154 0.2500 0.2684; 0.7525 0.0025 0.7572; 0.4973 0.7458 0.7567; 0.2512 0.7483 0.0038; 0.7463 0.5068 0.2534; 0.7534 0.2500 0.0037; 0.7495 0.7517 0.5021"}}, "run_times": ["a search with the learned potential PET-MAD, 3 runs (8 to 32 atoms): 32 to 95 s each on 16 vCPUs (AMD EPYC, Intel Xeon).", "PBEsol relaxation in VASP, 4 runs (32 atoms): 97 to 150 s each on 32 vCPUs (AMD EPYC).", "PBEsol forces on displaced atoms in VASP, 11 runs (32 atoms): 311 to 692 s each on 32 vCPUs (AMD EPYC, Intel Xeon).", "PBEsol relaxation in VASP (8 atoms): 451 s on 16 vCPUs (AMD EPYC).", "r²SCAN+rVV10 relaxation in VASP, 2 runs (32 atoms): 354 to 546 s each on 32 vCPUs (AMD EPYC).", "PBEsol permittivity and Born charges by perturbation theory in VASP, 3 runs (32 atoms): 313 to 446 s each on 32 vCPUs (AMD EPYC, Intel Xeon).", "r²SCAN+rVV10 forces on displaced atoms in VASP, 9 runs (32 atoms): 264 to 633 s each on 32 vCPUs (AMD EPYC).", "r²SCAN+rVV10 relaxation in VASP (8 atoms): 963 s on 16 vCPUs (Intel Xeon).", "r²SCAN+rVV10 relaxation under constant forces in VASP, 2 runs (32 atoms): 383 to 414 s each on 32 vCPUs (AMD EPYC, Intel Xeon).", "r²SCAN+rVV10 levels on a fine mesh in VASP (32 atoms): 267 s on 32 vCPUs (AMD EPYC).", "PBEsol relaxation under constant forces in VASP, 2 runs (32 atoms): 66 to 87 s each on 32 vCPUs (AMD EPYC, Intel Xeon).", "PBEsol levels on a fine mesh in VASP, 3 runs (32 atoms): 98 to 113 s each on 32 vCPUs (AMD EPYC).", "LDA relaxation in VASP, 2 runs (32 atoms): 99 to 102 s each on 32 vCPUs (AMD EPYC, Intel Xeon).", "LDA forces on displaced atoms in VASP, 2 runs (32 atoms): 153 to 294 s each on 32 vCPUs (AMD EPYC, Intel Xeon).", "LDA relaxation in VASP (8 atoms): 536 s on 16 vCPUs (AMD EPYC).", "LDA permittivity and Born charges by perturbation theory in VASP (32 atoms): 321 s on 32 vCPUs (Intel Xeon).", "LDA relaxation under constant forces in VASP, 2 runs (32 atoms): 71 to 82 s each on 32 vCPUs (AMD EPYC).", "LDA levels on a fine mesh in VASP (32 atoms): 103 s on 32 vCPUs (AMD EPYC).", "HSE06 single point in VASP, 2 runs (32 atoms): 479 to 1,023 s each on 32 vCPUs (AMD EPYC, Intel Xeon).", "dielectric-dependent hybrid single point in VASP (32 atoms): 458 s on 32 vCPUs (AMD EPYC)."]}